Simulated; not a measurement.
{"formula": "RhF4", "space_group": "P2_1/c", "property": "lattice thermal conductivity", "of": {"temperature_K": 600}, "method": {"name": "the phonons' Boltzmann equation with three-phonon, four-phonon and isotope scattering but none by spins, and wave-like tunnelling between branches, on forces from r²SCAN+rVV10", "program": "The DFT code, phono3py 4.13 and FourPhonon 1.3, with our own scripts for the force constants", "known_error": "Our test against measurement left out runs that failed such a check."}, "notes": ["The forces are those of the antiferromagnetic state that was calculated, at 0 K. Heat that the spins carry is left out, and so is their scattering of phonons. That scattering would lower the lattice's part, above all where the spins are disordered. In our test at 300 K, MnF₂, MnO and MnTe, and NiO and Fe₂O₃ with a U, came out at 0.7 to 1.4 times their measured conductivities, but Cr₂O₃ at 3.4 times.", "An element's sites are numbered in the order in which the structure lists them.", "Wavevectors q are in the reciprocal axes of the conventional cell.", "The remaining notes are on the crystal's structure and ground state.", "Without a U, the gap in r²SCAN+rVV10 of a compound with moments on an open d shell can be several times too narrow.", "r²SCAN+rVV10 can choose the wrong magnetic order, or give one to a crystal that really has none."], "caution": "Some of these results are doubtful; see the notes after them.", "structure": {"cell": {"a": 5.455, "b": 4.623, "c": 5.436, "beta": 118.87}, "sites": [["Rh", "2a", 0, 0, 0], ["F", "4e", 0.1716, 0.238, 0.3449], ["F", "4e", 0.3153, 0.7332, 0.6435]], "relaxed_in": "r²SCAN+rVV10", "starting_structure": "a calculated one from the Alexandria database"}, "values": {"conductivity_W_per_m_K": null}, "ground_state": {"method": "r²SCAN+rVV10", "program": "dft", "energy_above_hull_meV_per_atom": 40, "magnetic_order": "antiferromagnetic"}, "notes_on_the_results": {"notes": ["The conductivity isn't settled, since the fitted force constants miss the harmonic forces by 6.1%, where the limit is 5%. That is a failure of the fit, which in a magnet or a metal can come of the electrons changing their state as the atoms move.", "The solution itself came to 2.14 W/(m K), as a mean over directions. That and the figures below may be far off, and count as no values. The force constants were fitted to the forces in 70 randomly displaced supercells, without the long-range forces of Born charges, for which the crystal's gap in r²SCAN+rVV10 is too narrow.", "By direction, the solution came to 1.34 W/(m K) along a, 2.31 along b and 3.45 along c, and its principal values are 0.66, 2.31 and 3.45. The lowest lies 1° from the normal to b and c. The lowest isn't settled, since much of it is tunnelling between modes, which this method overestimates across weakly bound layers or chains.", "The heat capacity is 3.24 MJ/(m³ K). In displacements as large as classical thermal motion's, the cubic forces are 25% of the harmonic ones. The strongest bonds set that figure, which says little of a loosely held atom. Over all the modes, most of which carry little heat, the phonons' widths are on average 6.5% of their frequencies, and would be 4.0% without four-phonon scattering. Four-phonon collisions make 28% of the scattering of those that carry the heat.", "Half of the heat is carried by phonons below 66 cm⁻¹, and nine tenths below 238, in a spectrum that reaches 707 and whose widest gap runs from 304 to 346. Half is carried by free paths of over 4.7 nm, in modes that hold 2.6% of the heat capacity. Half is carried by phonons that are faster than 2.5 km/s, and half by those that live longer than 1.7 ps. These medians follow whichever modes still carry the heat, so more scattering can raise them.", "By frequency, in steps of 50 cm⁻¹ from zero, the shares of the heat are 34, 34, 11, 6, 4, 2, 0 and 3%, with 5% above 400. By branch, counted from the lowest at each wavevector, the first 6 carry 25, 24, 20, 4, 3 and 2%, and the other 24 together 21%.", "These are the 8 modes with the largest shares of the heat on this mesh of 891 wavevectors, each with its number of equivalent wavevectors, its frequency, speed and lifetime, and their joint share: branch 3 at q = (1/9, 0, −1/9), ×2, 36 cm⁻¹, 4.9 km/s, 9.9 ps, 2.1%; branch 3 at q = (0, 0, 1/9), ×2, 36 cm⁻¹, 5.0 km/s, 9.2 ps, 1.9%; branch 2 at q = (1/9, 0, −1/9), ×2, 25 cm⁻¹, 3.6 km/s, 13 ps, 1.5%; branch 3 at q = (0, 1/11, 0), ×2, 24 cm⁻¹, 3.7 km/s, 13 ps, 1.4%; branch 2 at q = (0, 0, 1/9), ×2, 26 cm⁻¹, 3.6 km/s, 11 ps, 1.3%; branch 3 at q = (1/9, 1/11, 0), ×4, 28 cm⁻¹, 3.8 km/s, 6.1 ps, 1.2%; branch 3 at q = (1/9, 0, 0), ×2, 24 cm⁻¹, 3.0 km/s, 12 ps, 0.9%; branch 2 at q = (1/9, 1/11, −2/9), ×4, 41 cm⁻¹, 4.1 km/s, 4.1 ps, 0.8%. The modes nearest Γ also stand for the longer waves that the mesh misses, so their shares, and those of the lowest frequencies, depend on the mesh. The four-phonon rates are sampled at random, so the lifetime and share of a mode that is scattered mostly that way can be far off.", "It would be 40% higher without four-phonon scattering, the same with one isotope of each element, and 3% lower by relaxation times, which treat every collision as resisting the flow. Tunnelling between modes gives 18% of it, or 0.38 W/(m K), which is left out of the shares of the heat above. Our own correction for the longest sound waves, which phono3py's mesh samples poorly, gives 6% of the conductivity. In grains of 100 nm, whose walls scatter every phonon, it is 1.98 W/(m K), or 93% as much. That includes 0.38 W/(m K) of tunnelling, which was calculated again with the walls' scattering added to the modes' widths. Of the heat in those grains, tunnelling aside, half is carried below 70 cm⁻¹ and nine tenths below 252, and the lowest three branches carry 67%. Tunnelling isn't calculated again for the mean values without four-phonon scattering and with one isotope of each element, but is held at 0.38 W/(m K).", "By the fitted force constants, the lowest optical mode at Γ is 67 cm⁻¹, with 100% of its kinetic energy on F (63% on F1 and 37% on F2); and the lowest mode of the waves that double the cell, at q = (1/2, 0, 0), is 29 cm⁻¹, moving the atoms mostly along b, with 59% of its kinetic energy on Rh and 41% on F (23% on F1 and 19% on F2). Under 40 cm⁻¹ the fit can be off by tens of cm⁻¹, and can hide a weak instability. A mode can be low because its atoms are heavy, so these shares needn't show which atom is held most loosely.", "At 600 K its phonons are strongly damped. Heat then also shifts their frequencies, which is left out, and can change the value by a third or more.", "A separate calculation of its harmonic spectrum, by frozen waves, found no imaginary mode at its own wavevectors.", "The remaining notes are on the crystal's structure and ground state.", "The crystal lies 40 meV per atom above another structure of this formula, one built by analogy with a form of IrF₄, in space group Fdd2.", "The ground state leaves out spin–orbit coupling, which is strong on Rh, and can change or remove the moments, and with them the order and any gap."]}, "run_times": {"this_property": ["Drawing of randomly displaced supercells: 2 s on 4 vCPUs (AMD EPYC).", "r²SCAN+rVV10 single point, 74 runs (spin-polarised): from 2.0 min (60 atoms, 36 k-points) to 18 min (100 atoms, 24 k-points) on 16 vCPUs, summing to 8.1 h.", "phono3py and FourPhonon, phonon Boltzmann transport with three-phonon scattering and randomly sampled four-phonon processes, after a fit of force constants to given forces (10 atoms, 891 three-phonon q-points): 4.4 min on 16 vCPUs (AMD EPYC).", "Together these used 131 vCPU-hours."]}}